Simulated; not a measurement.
{"material": "amorphous Ti₃₉Y₃₅Zr₂₆ oxide", "nominal_atomic_percent": {"O": 64.6, "Ti": 13.81, "Y": 12.39, "Zr": 9.2}, "how_its_cells_were_made": "The learned potential PET-MAD-S 1.6 cooled 6 melts of about 98 atoms (starting temperature 3600 to 4300 K) at 80 to 250 K/ps, with its pressure corrected to DFT's, to 45% of their starting temperature, and then to 300 K in a few ps. VASP, in r²SCAN+rVV10 without spin, then relaxed each glass's atoms and volume at 0 K. Springs kept the hot anions from pairing. So fast a quench leaves more disorder than a real glass has, and the composition may really crystallise or unmix.", "cell": "Number 4 of 6. One cell's values scatter about the glass's.", "atoms_in_the_cell": {"O": 62, "Ti": 13, "Y": 12, "Zr": 9}, "structure": {"method": "A learned potential's quench, last relaxed in r²SCAN+rVV10 by our DFT code.", "cubic_cell_side_angstrom": 10.646, "positions_angstrom": {"O": [[9.39, 8.51, 8.77], [7.3, 6.81, 0.36], [5.17, 2.47, 5.84], [9.17, 0.77, 9.7], [8.02, 2.36, 2.61], [0.07, 9.37, 3.52], [3.52, 5.24, 7.12], [10.56, 2.68, 2.09], [6.74, 8.47, 8.9], [7.13, 2.34, 10.62], [3.6, 8.77, 0.02], [10.12, 5.66, 6.97], [4.73, 3.64, 0.5], [5.31, 0.43, 9.52], [0.61, 8.84, 0.22], [6.69, 3.23, 8.2], [6.58, 7.99, 6.13], [0.67, 6.29, 1.99], [9.72, 6.13, 10.08], [1.9, 0.51, 2.53], [1.38, 3.53, 0.05], [2.62, 2.94, 5.94], [6.85, 9.62, 3.47], [1.86, 6.24, 9.72], [4.96, 5.84, 9.51], [5.95, 5.15, 6.16], [9.48, 2.96, 7.81], [7.5, 5.92, 8.45], [8.81, 0.55, 4.55], [7.44, 0.82, 7.92], [1.5, 8.91, 8.14], [5.94, 9.08, 0.86], [3.47, 0.52, 7.03], [0.56, 0.76, 0.45], [3.98, 2.64, 8.48], [5.68, 3.52, 3.57], [8.82, 4.89, 2.14], [0.48, 1.44, 4.98], [3.72, 8.14, 5.76], [9.2, 8.79, 5.26], [3.34, 1.29, 0.46], [3.34, 6.09, 1.72], [10.08, 10.43, 7.17], [6.18, 0.02, 6.02], [8.52, 7.85, 2.67], [4.85, 8.03, 3.22], [1.13, 6.75, 5.05], [2.81, 2.92, 2.67], [7.93, 5.72, 4.5], [1.76, 9.94, 5.55], [9.3, 10.46, 1.87], [7.94, 3.17, 4.93], [9.45, 3.31, 10.29], [2.22, 8.69, 2.3], [4.39, 0.07, 4.04], [1.45, 3.76, 8.09], [10.44, 4.3, 4.52], [1.16, 1.28, 8.59], [6.14, 5.53, 2.2], [4.29, 8.79, 8.14], [3.56, 5.1, 4.36], [5.58, 1.12, 1.85]], "Ti": [[0.22, 2.84, 9.07], [7.39, 4.46, 3.35], [1.89, 2.03, 1.28], [5.24, 1.79, 0.31], [8.08, 2.22, 8.86], [2.85, 9.32, 7.0], [5.22, 9.24, 9.73], [0.64, 9.91, 1.85], [8.15, 7.23, 9.51], [8.72, 9.56, 3.51], [4.47, 4.27, 5.81], [10.57, 10.3, 5.44], [2.56, 2.09, 7.57]], "Y": [[6.47, 1.44, 4.09], [4.07, 10.0, 1.95], [5.33, 6.79, 7.55], [3.24, 4.59, 9.44], [2.8, 7.19, 3.86], [8.17, 4.66, 6.59], [1.29, 4.81, 5.97], [6.57, 4.77, 10.38], [9.92, 6.56, 3.88], [0.32, 6.96, 8.39], [7.97, 9.47, 7.06], [2.65, 1.25, 4.49]], "Zr": [[10.4, 4.89, 0.92], [2.22, 7.44, 0.65], [6.6, 7.65, 2.11], [4.24, 4.42, 2.47], [5.43, 9.07, 4.95], [9.7, 2.52, 4.02], [0.08, 10.18, 9.27], [5.54, 1.4, 7.47], [9.07, 1.65, 1.02]]}}, "density": {"method": "The volume that VASP's r²SCAN+rVV10 gave after the learned potential's quench.", "known_error": "It was 4% from the measured density (root mean square) in 45 oxide glasses and dense films.", "g_per_cm3": 4.82}, "thermal_conductivity": {"method": "Calculated by the harmonic theory of Allen and Feldman, in r²SCAN+rVV10 without spin, by our plane-wave PAW DFT code. That relaxed the cell's atoms again at its volume, to 0.003 eV/Å, and found its force constants by perturbation theory, at 500 eV and Γ. They were interpolated to 4×4×4 wavevectors, with the long-ranged forces of the Born charges. A mode's diffusivity sums its couplings to the others by the heat flux, and we gave that sum's delta function a Gaussian's standard deviation of 1.2 meV, which is four spacings of the lower half of the modes. The modes have Bose–Einstein statistics, and the structure is frozen at every temperature. Anharmonicity, the long free paths of sound waves, any electrons' heat and a film's interfaces are left out.", "known_error": "It usually reads low, and it failed its check on films. For about 55 bulk oxide glasses at room temperature, it gave a median 0.8 of the measured value, and 0.65 to 1.1 for eight in ten. About a quarter of those were measured as diffusivities, which we multiplied by our own heat capacities. For 19 oxide and nitride films the median was 0.8 too, but that range was 0.5 to 1.6, and it predicted the changes between one laboratory's films no better than assuming none. In–Zn and In–Ga–Zn oxides read 0.45 to 0.75, and no oxide of Hf or Zr could be checked. Other temperatures are nearly unchecked, and the cold values can be much lower still, as Si₃N₄'s was at 100 K.", "at_300_k_w_per_m_k": 0.982, "along_x_y_and_z_at_300_k_w_per_m_k": [1.1, 0.859, 0.985], "by_temperature_w_per_m_k": {"100 K": 0.475, "150 K": 0.674, "200 K": 0.815, "250 K": 0.914, "300 K": 0.982, "400 K": 1.07, "500 K": 1.11, "600 K": 1.14}}, "dielectric_response": {"method": "Perturbation theory in r²SCAN+rVV10 by our DFT code, on a shifted 2×2×2 mesh, with the ions' part from the harmonic modes at Γ. One soft mode can dominate that part in a cell.", "known_error": "These weren't themselves checked against measurements. In 356 oxide cells both constants were a median 2% above those of a method in VASP, whose static constant erred by about 25% against measured oxides. That one was 1.6 to 1.8 times too high for five of nine films with much La or Zr, and only 0.4 to 0.6 of the four highest measured constants, those of Nb₂O₅, SrTa₂O₆, LaLuO₃ and a bismuth borate.", "electronic_dielectric_constant": 4.61, "static_dielectric_constant": 22.7, "mean_born_charges_e": {"O": -2.51, "Ti": 4.73, "Y": 3.96, "Zr": 5.21}}, "notes_on_the_results": {"remarks": ["2 of the 6 melts showed Bragg peaks at first, and ended amorphous only when cooled again, faster."]}, "run_times": ["r²SCAN+rVV10 relaxation, perturbation theory with a field and Allen–Feldman sums in our DFT code (96 atoms): 526 s on 16 vCPUs (AMD EPYC)."]}